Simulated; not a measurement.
{"formula": "Ba2BiAlS5", "space_group": "Cmc2_1", "property": "Pockels effect", "method": {"name": "r²SCAN perturbation theory for χ⁽²⁾, the Raman tensors and the Born charges, and r²SCAN+rVV10 finite displacements for the vibrations at Γ, in a clamped cell at 0 K and at low optical frequency", "program": "The DFT code, with our own scripts for combining those by Veithen, Gonze and Ghosez's formula", "known_error": "In our tests on ten bulk crystals with gaps over 1.5 eV in r²SCAN, a main entry was typically 16% from the measured one and 0.6 to 1.3 times it, but three or four times off against films of AlN and GaN, and other entries were rougher."}, "notes": ["r is in Voigt's notation, with x, y and z along a, b and c. Symmetry gives the entries that aren't listed, and all change sign in the inverted crystal.", "Each largest value is over all polarisations of the light and directions of the field. The field's sense, which isn't given, is the one that makes r positive, and its parts' signs follow that.", "A field E changes the refractive index n by −n³rE/2.", "If spin–orbit coupling, which this response leaves out, makes the real gap narrower than r²SCAN's is without it, the electrons' response is probably larger.", "Where a cation has a lone pair, as Pb, Bi and Sn can, r²SCAN can greatly overstate the polar distortion, as it did in PbTiO₃ and Sn₂P₂S₆.", "The tests that give the known error had no compound of Bi.", "The remaining notes are on the crystal's structure and ground state.", "Without spin–orbit coupling, the gap in r²SCAN+rVV10 of a compound of Pb, Bi or Po can be far wider than the real one, as it is in PbTe and Bi₂Te₃.", "With spin–orbit coupling a gap in r²SCAN+rVV10 is usually too narrow, so it needn't be nearer the real one than the gap without."], "caution": "The crystal's structure or ground state is in some doubt; see the notes after the results.", "values": {"largest_r_pm_per_V": 4.52, "largest_n3r_pm_per_V": 63.8, "largest_n3r_over_the_permittivity_along_the_field_pm_per_V": 2.68, "of_the_largest_r": {"light_polarised": "at θ = 44° from z and φ = 0° from x", "field": "at θ = 75° from z and φ = 0° from x", "electrons_part_pm_per_V": 0.17, "ions_part_pm_per_V": 4.35, "clamped_permittivity_along_the_field": 26.5, "vibrations_that_give_most": [{"frequency_cm-1": 108, "part_pm_per_V": 1.3, "kinetic_energy": "58% on S, 21% on Ba and 20% on Al"}, {"frequency_cm-1": 54, "part_pm_per_V": 1.26, "kinetic_energy": "66% on Bi and 28% on Ba"}, {"frequency_cm-1": 140, "part_pm_per_V": 1.01, "kinetic_energy": "84% on S and 15% on Al"}]}, "of_the_largest_n3r_over_the_permittivity": {"light_polarised": "at θ = 48° from z and φ = 0° from x", "field": "at θ = 41° from z and φ = 0° from x", "refractive_index": 2.421, "r_pm_per_V": 3.69, "electrons_part_pm_per_V": 0.3, "ions_part_pm_per_V": 3.39, "clamped_permittivity_along_the_field": 19.5, "vibrations_that_give_most": [{"frequency_cm-1": 108, "part_pm_per_V": 0.87, "kinetic_energy": "58% on S, 21% on Ba and 20% on Al"}, {"frequency_cm-1": 54, "part_pm_per_V": 0.84, "kinetic_energy": "66% on Bi and 28% on Ba"}]}, "r_pm_per_V": {"r51": -4.37, "r23": -2.66, "r33": -1.47, "r13": -0.84, "r42": -0.8}, "electrons_parts_pm_per_V": {"r51": -0.09, "r23": -0.66, "r33": -0.6, "r13": -0.08, "r42": -0.71}, "ions_parts_pm_per_V": {"r51": -4.28, "r23": -2.0, "r33": -0.87, "r13": -0.77, "r42": -0.09}, "refractive_indices_for_light_polarised": {"along a": 2.528, "along b": 2.382, "along c": 2.308}}, "structure": {"cell": {"a": 4.065, "b": 17.929, "c": 13.096}, "sites": [["Ba", "4a", 0, 0.1133, 0], ["Ba", "4a", 0, 0.1317, 0.3543], ["Bi", "4a", 0, 0.2027, 0.651], ["Al", "4a", 0, 0.4491, 0.2654], ["S", "4a", 0, 0.0264, 0.6791], ["S", "4a", 0, 0.2903, 0.0091], ["S", "4a", 0, 0.3255, 0.3072], ["S", "4a", 0, 0.346, 0.6748], ["S", "4a", 0, 0.4928, 0.9143]], "relaxed_in": "r²SCAN+rVV10", "starting_structure": "a calculated one from the Alexandria database"}, "ground_state": {"method": "r²SCAN+rVV10", "program": "dft", "energy_above_hull_meV_per_atom": 33, "magnetic_order": "none"}, "notes_on_the_results": {"notes": ["The electrons' response keeps r²SCAN's own gap, which is about 2.4 eV on its k-mesh, though a mesh can miss the band edges. The cell is clamped, as above its acoustic resonances, so the part that a piezoelectric strain adds is left out.", "The product n³r is largest for about the same light and field as r.", "The remaining notes are on the crystal's structure and ground state.", "The crystal lies 33 meV per atom above another structure of this formula, one built by analogy with a form of Ba₂BiGaS₅, in space group Pnma."]}, "run_times": {"this_property": ["r²SCAN DFPT Raman tensors and χ⁽²⁾ with their ground state (18 atoms, 20 k-points, 160-point k-mesh for the density and further k-points of its own for the field's response): 8.0 min on 16 vCPUs (Intel Xeon).", "r²SCAN+rVV10 finite-difference Γ-point phonons with their ground state (18 atoms, 40 k-points): 4.3 min on 16 vCPUs (Intel Xeon).", "r²SCAN DFPT permittivity and Born charges with their ground state (18 atoms, 40 k-points, further k-points of its own for the field's response): 52 s on 16 vCPUs (Intel Xeon).", "Together these used 3.5 vCPU-hours."]}}